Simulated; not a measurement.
{"series": "Loss of NMe3 from Ti(NMe3)Z4 as a neutral molecule, in the gas", "what_changes": "the ligand Z, which stays", "about": "These values are gathered from the members' own records, and the series may have further members that aren't given here. A pair of members is compared in the methods that have both. The methods disagree on it if two put it in opposite orders, each by more than any stated margin, and it's otherwise too close to tell if one is within that margin. Signs are counted likewise. A percentage is null where the mean size is within the margin. Agreement between methods doesn't show that they're right.", "quantities": [{"quantity": "the reaction's enthalpy at 298 K, in kJ/mol", "methods_and_checks": ["Single points, in Gaussian bases, on PBE0-D3(BJ) structures, with shared vibrational and spin–orbit terms. CCSD(T) is in a triple-zeta basis, with MP2's correction to quadruple zeta. A member may never have been made. The check that follows covers only the members that are marked as within it. On 25 measured binding enthalpies of neutral ligands (mostly CO on transition metals, and amines and ethers on group 13), ωB97M-V is off by a mean of 13 kJ/mol (12%), and misses the marks that were set beforehand."], "members": [{"member": "TiF4(NMe3) (Z = F)", "ωB97M-V": 92.3, "PBE0-D3(BJ)": 85.8, "r²SCAN-D4": 91.7, "ωB97M(2)": 96.4, "CCSD(T)": 105.9}, {"member": "TiCl4(NMe3) (Z = Cl)", "ωB97M-V": 69.1, "PBE0-D3(BJ)": 66.0, "r²SCAN-D4": 62.9, "ωB97M(2)": 73.8, "CCSD(T)": 78.2}, {"member": "Ti(NMe2)4(NMe3) (Z = NMe2, dimethylamido)", "note": "In the lowest form found, NMe3 is only loosely held, over 1.3 times the sum of the covalent radii from the centre.", "ωB97M-V": 18.3, "PBE0-D3(BJ)": 17.5, "r²SCAN-D4": 16.0, "ωB97M(2)": 16.5}, {"member": "Ti(OMe)4(NMe3) (Z = OMe, methoxo)", "ωB97M-V": 63.3, "PBE0-D3(BJ)": 54.0, "r²SCAN-D4": 59.7, "ωB97M(2)": 66.6, "CCSD(T)": 75.2}], "agreement": {"margin": 4.0, "all methods": {"on_each_member's_sign": {"agree": 4, "disagree": 0}, "on_each_pair's_order": {"agree": 5, "disagree": 0, "too_close_to_tell": 1}}, "PBE0-D3(BJ) against ωB97M-V": {"on_each_member's_sign": {"agree": 4, "disagree": 0}, "on_each_pair's_order": {"agree": 6, "disagree": 0}, "mean_difference": -4.92, "mean_absolute_difference_as_percent_of_the_mean_size": 8.1, "mean_absolute_difference_in_changes_between_members_as_percent_of_their_mean_size": 12.7}, "r²SCAN-D4 against ωB97M-V": {"on_each_member's_sign": {"agree": 4, "disagree": 0}, "on_each_pair's_order": {"agree": 5, "disagree": 0, "too_close_to_tell": 1}, "mean_difference": -3.17, "mean_absolute_difference_as_percent_of_the_mean_size": 5.2, "mean_absolute_difference_in_changes_between_members_as_percent_of_their_mean_size": 7.9}, "ωB97M(2) against ωB97M-V": {"on_each_member's_sign": {"agree": 4, "disagree": 0}, "on_each_pair's_order": {"agree": 6, "disagree": 0}, "mean_difference": 2.58, "mean_absolute_difference_as_percent_of_the_mean_size": 5.7, "mean_absolute_difference_in_changes_between_members_as_percent_of_their_mean_size": 8.9}, "CCSD(T) against ωB97M-V": {"on_each_member's_sign": {"agree": 3, "disagree": 0}, "on_each_pair's_order": {"agree": 2, "disagree": 0, "too_close_to_tell": 1}, "mean_difference": 11.5, "mean_absolute_difference_as_percent_of_the_mean_size": 15.4, "mean_absolute_difference_in_changes_between_members_as_percent_of_their_mean_size": 15.5}}}, {"quantity": "the length of the bond that breaks, in Å", "methods_and_checks": ["Relaxed in PBE0-D3(BJ), in the DFT code. On 33 measured gas-phase bond lengths, PBE0-D3(BJ) is off by a mean of 0.009 Å (0.5%), and passes the marks that were set beforehand."], "members": [{"member": "TiF4(NMe3) (Z = F)", "PBE0-D3(BJ)": 2.322}, {"member": "TiCl4(NMe3) (Z = Cl)", "PBE0-D3(BJ)": 2.405}, {"member": "Ti(OMe)4(NMe3) (Z = OMe, methoxo)", "PBE0-D3(BJ)": 2.377}]}]}